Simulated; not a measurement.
{"formula": "Ba3Au4Zn2Al2", "space_group": "P-3m1", "property": "Mössbauer parameters", "of": {"nucleus": "197Au"}, "method": {"name": "r²SCAN", "program": "dft", "known_error": "Those of linear gold(I) were 11 to 38% too small, and those of square-planar gold(III) up to 1.9 mm/s off, most of all where the measured one is near zero."}, "notes": ["Spin–orbit coupling is left out, which can move the gradients at and beside Au. In our tests it moved some heavy elements' by next to nothing, and Bi's in Bi₂Se₃ by over half.", "The line was fitted to shifts from −1.47 to +2.45 mm/s, so one outside that range may be further off."], "values": {"sites": {"Au1": {"isomer_shift_mm_per_s": null, "quadrupole_splitting_mm_per_s": 3.09, "Vzz_1e21_V_per_m2": 29.1, "asymmetry": 0, "Vzz_axis": "along c"}, "Au2": {"isomer_shift_mm_per_s": null, "quadrupole_splitting_mm_per_s": 1.51, "Vzz_1e21_V_per_m2": 14.3, "asymmetry": 0, "Vzz_axis": "along c (towards a neighbouring Al)"}}}, "structure": {"cell": {"a": 4.545, "c": 16.644}, "sites": [["Ba", "1a", 0, 0, 0], ["Ba", "2c", 0, 0, 0.2808], ["Au", "2d", "1/3", "2/3", 0.137], ["Au", "2d", "1/3", "2/3", 0.5886], ["Zn", "2d", "1/3", "2/3", 0.8607], ["Al", "2d", "1/3", "2/3", 0.4381]], "relaxed_in": "r²SCAN", "starting_structure": "a calculated one from the Alexandria database"}, "ground_state": {"method": "r²SCAN", "program": "dft", "energy_above_hull_meV_per_atom": 92, "magnetic_order": "none"}, "notes_on_the_results": {"notes": ["The parameters are for atoms at rest. Velocities are for the γ ray of 77.3 keV. The splitting has the sign of eQVzz, for the ground level's tabulated quadrupole moment Q of +547 mb (Stone, IAEA, INDC(NDS)-0833, 2021). A site's number counts its element's sites in the structure's order.", "At Au1 the isomer shift comes out as +6.06 mm/s.", "At Au2 the isomer shift comes out as +6.55 mm/s.", "By Löwdin's projections in the DFT code, Au1's d orbitals hold 9.74 electrons, and dxy + dx²−y² − (dxz + dyz)/2 − dz² is 0.00, with z along the axis of Vzz; Au2's d orbitals hold 9.61 electrons, and dxy + dx²−y² − (dxz + dyz)/2 − dz² is +0.02, with z along the axis of Vzz. These counts move charge from anions to cations, so they compare only between sites with like neighbours, and to about 0.03 electron. A positive imbalance makes Vzz more positive, but uneven p orbitals, which aren't counted, often outweigh it.", "The isomer shift is against a source in Pt, from the density at the nucleus by a straight line that is fitted to the measured shifts of 12 sites. It misses those by nearly a fifth of their range, so the shift isn't given as a value."]}, "run_times": {"this_property": ["r²SCAN single point with electric field gradients (11 atoms, 784 k-points): 70 s on 4 vCPUs (Intel Xeon).", "r²SCAN single point with electric field gradients on a coarser k-mesh as a check (11 atoms, 363 k-points): 32 s on 4 vCPUs (Intel Xeon).", "r²SCAN single point (11 atoms, 363 k-points): 29 s on 4 vCPUs (AMD EPYC).", "Together these used 8.7 vCPU-minutes."]}}